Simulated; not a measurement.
{"formula": "Hf3GeO8", "space_group": "P-43m", "property": "vacancy", "of": {"defect": "Ge vacancy", "charge": 0}, "method": {"name": "r²SCAN supercell, relaxed in a fixed cell", "program": "dft", "known_error": "In 25 pure metals the vacancy's energy was 0.3 eV from the measured one on average and up to 1.1 eV off, and five vacancies other than O's in compounds with a gap were 0.2 to 1.1 eV too low; no alloy or metallic compound was checked, and of magnetic compounds only two oxides, whose O vacancies were 0.3 and 0.9 eV too high."}, "notes": ["It is in a supercell of 96 atoms that repeats every 10.1 Å.", "In the compound the chemical potential of Ge is at most its element's, and wherever it is lower, the vacancy costs less by as much.", "Only the neutral defect was calculated, though in a crystal with a gap a charged one may cost less.", "The values leave out spin–orbit coupling.", "The remaining notes are on the crystal's structure and ground state.", "The gap in r²SCAN is typically 20 to 30% too narrow, by our tests."], "caution": "Some of these results are doubtful; see the notes after them.", "values": {"formation_energy_with_its_atom_put_in_its_element_eV": 10.68, "element_as": "Ge (space group Fd-3m)", "change_of_net_moment_muB": 0.0}, "structure": {"cell": {"a": 5.036}, "sites": [["Hf", "3c", 0, 0.5, 0.5], ["Ge", "1a", 0, 0, 0], ["O", "4e", 0.2043, 0.2043, 0.2043], ["O", "4e", 0.6997, 0.6997, 0.6997]], "relaxed_in": "r²SCAN", "starting_structure": "a calculated one from the Alexandria database"}, "ground_state": {"method": "r²SCAN", "program": "dft", "energy_above_hull_meV_per_atom": 13, "magnetic_order": "none"}, "notes_on_the_results": {"notes": ["With no atom moved, it would take 14.43 eV in a run without spin, and perhaps far less with spin.", "Relaxing moves the nearest atoms: 4 O by 0.02 Å inwards. That counts only the distance from the site, and the whole move is up to 0.93 Å. The distances that shorten by 0.4 Å or more, to under 3.6 Å, are 2 O–O from 2.91 to 1.46 Å, 8 Hf–O from 3.98 to 3.14 Å, 4 Ge–O from 4.26 to 3.51 Å, 8 O–O from 3.62 to 2.90 Å and 4 O–O from 4.38 to 3.51 Å.", "The crystal's gap in r²SCAN is 4.90 eV, and the vacancy leaves 4.0 electrons in it, about 0.7 eV above the valence band. Its empty levels lie down to about 0.2 eV under the conduction band.", "A learned potential (PET-OMat) gave DFT its first guess. It also pushed the atoms around this vacancy to look for other minima, and the lowest that it reached in that way led DFT to a higher form. Two further starting structures for DFT had a new bond or two between the vacancy's anions. One of those gave the lowest form. Also relaxed: the same site from a pushed guess, 0.17 eV higher (its largest move is O's 0.97 Å, its shortest new contact is O–O at 1.31 Å and its highest filled level lies about 0.6 eV above the valence band); the same site from its first guess, 0.72 eV higher (its largest move is O's 0.21 Å)."]}, "run_times": {"this_property": ["The learned potential PET-OMat, relaxations of a supercell with a vacancy (95 atoms, 1 defect position): 45 s on 16 vCPUs (AMD EPYC).", "r²SCAN relaxation in a fixed cell, 8 runs (2×2×2 k-mesh): from 46 s (95 atoms, 5 steps) to 2.2 min (95 atoms, spin-polarised, 6 steps) on 16 vCPUs (AMD EPYC), summing to 12 min.", "r²SCAN single point, 14 runs (95 atoms): from 55 s to 4.5 min (both of those: 2×2×2 k-mesh, spin-polarised) on 16 vCPUs (AMD EPYC), summing to 22 min.", "r²SCAN single point, 3 runs: from 7 s (12 atoms, 4×4×4 k-mesh) to 74 s (95 atoms, 2×2×2 k-mesh) on 4 vCPUs (AMD EPYC), summing to 91 s.", "Together these used 9.3 vCPU-hours.", "Its runs, timed or not, include those on the perfect crystal, but not any shared ones behind its element's energy."]}}